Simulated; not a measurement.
{"formula": "HfZrAu2", "space_group": "P4mm", "property": "relaxed structure and formation energy", "method": {"name": "r²SCAN", "program": "our DFT code", "known_error": "On alloys and other crystals with few anions or none in our tests, it missed measured formation enthalpies by 0.05 eV per atom and volumes by 1.5% on average. Its competing phases and elements may have used any of our builds. Put on one zero, their energies agreed within 0.13 meV per atom in nine of ten, but about one magnetic run in fifty ended in another state."}, "notes": ["A learned potential took the relaxation's first steps, and DFT finished it. No distortion of lower symmetry was looked for, except any that an order of spins or orbitals brings, so the crystal may be unstable against one.", "The values with spin–orbit coupling rest on a further run, with no atom moved. All the others leave it out. In our tests on six compounds, our DFT code and VASP differed by 0.01 eV per atom on average in the coupling's effect on the formation energy.", "The hull is built from a list of measured and predicted phases of these elements, in the same method. Most of those were relaxed by a learned potential and then loosely by DFT, which in a few left the potential's cell as it was.", "In our tests the cohesive energies of 22 transition metals missed by 0.4 eV per atom on average, and a compound carries its elements' errors in proportion.", "The states at the Fermi level are averaged over about 0.1 eV.", "A label such as Au1 counts that element's sites, in the structure's order.", "The formation energy is relative to hcp Hf, ω-Zr (lower in r²SCAN than its usual form) and fcc Au.", "Our list of phases has no other structure of this formula, so none was compared."], "structure": {"cell": {"a": 3.516, "c": 6.343}, "sites": [["Hf", "1a", 0, 0, 0], ["Zr", "1b", 0.5, 0.5, 0.2998], ["Au", "1a", 0, 0, 0.5259], ["Au", "1b", 0.5, 0.5, 0.781]], "relaxed_in": "r²SCAN", "before_relaxation": {"source": "a calculated one from the Open Quantum Materials Database", "space_group": "P4mm", "cell": {"a": 3.524, "c": 6.371}, "sites": [["Hf", "1a", 0, 0, 0], ["Zr", "1b", 0.5, 0.5, 0.2955], ["Au", "1a", 0, 0, 0.5236], ["Au", "1b", 0.5, 0.5, 0.7802]]}}, "values": {"formation_energy_eV_per_atom": -0.591, "energy_above_hull_meV_per_atom": 1, "cohesive_energy_eV_per_atom": 5.32, "band_gap_eV": 0.0, "states_at_fermi_level_per_eV_per_atom": 0.5, "unenhanced_sommerfeld_coefficient_mJ_per_K2_per_mol_of_atoms": 1.17, "density_g_per_cm3": 14.05, "volume_Å3_per_atom": 19.61, "magnetic_order": "none", "formation_energy_with_spin_orbit_eV_per_atom": -0.613, "band_gap_with_spin_orbit_eV": 0.0, "states_at_fermi_level_with_spin_orbit_per_eV_per_atom": 0.52, "dimensions_of_bonding": 3, "is_polar": true, "nearest_neighbours_Å": {"Hf–Au": 2.85, "Zr–Au": 2.87}, "neighbours": {"Hf": "6 Au (4 at 2.85, 1 at 3.01 and 1 at 3.34 Å), 4 Zr at 3.13 Å and 4 Hf at 3.52 Å", "Zr": "6 Au (4 at 2.87, 1 at 3.05 and 1 at 3.29 Å), 4 Hf at 3.13 Å and 4 Zr at 3.52 Å", "Au1": "4 Zr at 2.87 Å, 4 Au at 2.97 Å and 2 Hf at 3.01 and 3.34 Å", "Au2": "4 Hf at 2.85 Å, 4 Au at 2.97 Å and 2 Zr at 3.05 and 3.29 Å"}, "lowest_mixture_of_other_formulas": [{"formula": "HfAu", "space_group": "P4/nmm", "share_of_atoms": 0.5, "formation_energy_eV_per_atom": -0.584, "structure_is_from": "the Materials Project"}, {"formula": "ZrAu", "space_group": "P4/nmm", "share_of_atoms": 0.5, "formation_energy_eV_per_atom": -0.599, "structure_is_by_analogy": true}], "energy_above_that_mixture_meV_per_atom": 1}, "notes_on_the_results": {"notes": ["No lower state came from starting with parallel or opposed spins."]}, "run_times": {"relaxation_and_ground_state": ["The learned potential PET-MAD, first guess at the structure, which DFT may not use (4 atoms): 13 s on 4 vCPUs (AMD EPYC).", "Our DFT code, r²SCAN single point, 11 runs: from 5 s (4 atoms, 400 k-points, light settings) to 19 s (8 atoms, 250 k-points, spin-polarised, light settings) on 4 vCPUs (AMD EPYC), summing to 1.9 min.", "Our DFT code, r²SCAN relaxation (4 atoms, 486 k-points, 5 steps): 17 s on 4 vCPUs (AMD EPYC).", "Our DFT code, r²SCAN relaxation (4 atoms, 2,700 k-points, 4 steps): 8 s on 16 vCPUs (AMD EPYC).", "Our DFT code, r²SCAN single point with band energies (4 atoms, 576 k-points, bands at 270 k-points): 12 s on 4 vCPUs (AMD EPYC).", "Our DFT code, r²SCAN single point with density of states (4 atoms, 1,728 k-points): 13 s on 4 vCPUs (AMD EPYC).", "Our DFT code, r²SCAN+SOC single point with density of states (4 atoms, 1,728 k-points): 29 s on 16 vCPUs (AMD EPYC).", "Together these used 21 vCPU-minutes."]}}